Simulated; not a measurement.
{"formula": "InSe", "space_group": "P-6m2", "property": "one free layer's structure and bands, and the energy to peel it off the crystal", "method": {"name": "r²SCAN+rVV10, with HSE06 for the gap that is marked so", "program": "dft", "known_error": "In our tests its exfoliation energies lay within the wide scatter of measurements for three crystals and 35% under the one measurement for a fourth, the gaps of 11 monolayers were on average a fifth narrower than tunnelling spectra give on a substrate (which itself narrows them), and the ionisation energies of three dichalcogenides were within 0.15 eV of the usual values on a substrate, so that with the narrow gaps their affinities came out 0.4 to 0.6 eV too large, while wide-gap BN's ionisation energy was 1.5 eV too small. Those tests were all without HSE06."}, "notes": ["Here k is in the reciprocal vectors of the layer's cell.", "The layer's values leave out spin–orbit coupling.", "The shortest contact between the crystal's layers is Se–Se.", "The layer was relaxed with about 14 Å of vacuum between its images, keeping its symmetry, and wasn't tested for distortions or unstable vibrations. Its cell is converged to about 0.3% by its stress, with any steps made between relaxations in fixed cells.", "The space group and the ground state are the bulk crystal's, as are the sizes of the errors in the later notes, though their warnings about the method hold for the layer too."], "caution": "Some of these results are doubtful; see the notes after them.", "values": {"exfoliation_energy_meV_per_Å2": 15.1, "exfoliation_energy_meV_per_atom": 53, "layer_band_gap_eV": 2.06, "layer_gap_is_direct": null, "layer_least_direct_gap_eV": 2.13, "layer_least_direct_gap_at": "Γ", "layer_band_gap_hse06_eV": 2.43, "layer_ionisation_energy_eV": 6.27, "layer_electron_affinity_eV": 4.21, "layer_magnetic_order": "none", "layer_thickness_between_outermost_nuclei_Å": 5.33, "layer_strain_when_freed_percent": -0.3, "layer_spacing_in_the_crystal_Å": 8.42, "shortest_contact_between_layers_Å": 3.87}, "structure": {"free_layer": {"layer_group_in_its_standard_setting": "p-6m2", "cell": {"a": 4.008, "b": 4.008, "gamma": 120.0}, "columns": ["element", "x", "y", "height_Å"], "atoms": [["In", 0.6667, 0.3333, -1.392], ["In", 0.6667, 0.3333, 1.392], ["Se", 0.0, 0.0, -2.667], ["Se", 0.0, 0.0, 2.667]], "relaxed_in": "r²SCAN+rVV10"}, "bulk_crystal": {"cell": {"a": 4.019, "c": 16.835}, "sites": [["In", "2g", 0, 0, 0.0827], ["In", "2h", "1/3", "2/3", 0.4173], ["Se", "2g", 0, 0, 0.342], ["Se", "2i", "2/3", "1/3", 0.158]], "relaxed_in": "r²SCAN+rVV10", "starting_structure": "a calculated one from the Materials Project"}}, "ground_state": {"method": "r²SCAN+rVV10", "program": "dft", "energy_above_hull_meV_per_atom": 0, "magnetic_order": "none"}, "notes_on_the_results": {"notes": ["The layer's gap comes out indirect, with its valence top at a point near k = (0.1, 0.07) and its conduction bottom at Γ, but by under 0.1 eV, too little for the method to settle.", "In HSE06, by the DFT code, at the same positions and without spin–orbit coupling, the layer's gap is 2.43 eV, direct or nearly so. The crystal's gap in HSE06 is 1.15 eV.", "The remaining notes are on the crystal's structure and ground state.", "At its size, the gap in r²SCAN+rVV10 is typically 20 to 40% too narrow, by our tests, and can be under half the real one."]}, "run_times": {"this_property": ["r²SCAN+rVV10 single point, 4 runs: from 9 s (4 atoms, 36 k-points, cell with vacuum) to 14 s (8 atoms, 192 k-points) on 4 vCPUs (AMD EPYC), summing to 43 s.", "r²SCAN+rVV10 single point (8 atoms, 192 k-points): 11 s on 16 vCPUs (AMD EPYC).", "r²SCAN+rVV10 relaxation in a fixed cell, 6 runs (4 atoms, 64 k-points, cell with vacuum): from 19 s (2 steps) to 37 s (5 steps) on 4 vCPUs (AMD EPYC), summing to 2.6 min.", "r²SCAN+rVV10 single point with band energies, 2 runs (4 atoms, 36 k-points, cell with vacuum): 14 s (bands at 22 k-points) and 15 s (bands at 47 k-points) on 4 vCPUs (AMD EPYC).", "HSE06 single point with band energies (4 atoms, 72 k-points, bands at 1 k-point, cell with vacuum): 23 s on 16 vCPUs (AMD EPYC).", "HSE06 single point (8 atoms, 98 k-points): 51 s on 16 vCPUs (Intel Xeon).", "Together these used 38 vCPU-minutes."]}}